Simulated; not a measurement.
{"series": "The residual resistivity of TiN (rock salt) with vacancies on sites of N", "what_changes": "their number", "about": "These values are gathered from the members' own records, and the series may have further members that aren't given here. A pair of members is compared in the methods that have both. The methods disagree on it if two put it in opposite orders, each by more than any stated margin, and it's otherwise too close to tell if one is within that margin. Signs are counted likewise. A percentage is null where the mean size is within the margin. Agreement between methods doesn't show that they're right.", "quantities": [{"quantity": "the residual resistivity, in µΩ·cm", "methods_and_checks": ["The Kubo–Greenwood formula on plane-wave DFT in VASP, with our own extrapolation from an added scattering rate η to none, in three random supercells of about 200 sites, with their atoms at rest after relaxations by a learned potential and then PBEsol. The cells' scatter leaves a value unsure by several per cent or more, in all the methods alike, so close members' order is unsure. We didn't calculate whether a crystal would hold so much disorder. We compared about 680 of our results with about 3 defects for each 100 sites, in PBEsol, with the dilute limit by another method and program, which they needn't match exactly. In hosts with ample carriers, about 530 defects with no spin gave a median of 0.99 times that limit, with four fifths between 0.78 and 1.22 times, and all between 0.3 and 2.5. Another 70 weak scatterers, whose limit is under 5 µΩ·cm, gave 0.8 to 2.3 times, and 34 that were run with spin 0.2 to 1.9. In semimetals and other hosts with few carriers, 46 gave 0.1 to 3.3 times. That leaves out the cases that we call unresolved and ten whose guests lay in another place, and no larger amount was compared. The functionals share these errors, so their spread is no bound on them. This method narrowly passed its lab check on crystals. r²SCAN (or PBEsol, for three with moments) was off by a factor of 1.32 on average, where our limit for passing is 1.35, against the measured residual resistivities of 21 crystals with 2 to 26% of vacancies or solutes. It gave 0.6 to 1.3 times the measured value, but 3.5 times for one nitride whose perfect crystal is unstable. It put in the right order all ten pairs that differ only in amount, and whose measured values differ by over 20%. None had interstitials or exchanged atoms, and none was of NiAl, TiN, Ru, Mo, Rh or Ir."], "members": [{"member": "2.9 for each 100 of all its sites, which is 6% of its N sites", "r²SCAN": 42.2, "PBEsol": 42.5, "LDA": 43.0}, {"member": "5.8 for each 100 of all its sites, which is 12% of its N sites", "r²SCAN": 78.1, "PBEsol": 77.8, "LDA": 77.8}, {"member": "12.0 for each 100 of all its sites, which is 24% of its N sites", "r²SCAN": 141.0, "PBEsol": 140.0, "LDA": 140.0}], "agreement": {"margin": 2.0, "all methods": {"on_each_member's_sign": {"agree": 3, "disagree": 0}, "on_each_pair's_order": {"agree": 3, "disagree": 0}}, "PBEsol against r²SCAN": {"on_each_member's_sign": {"agree": 3, "disagree": 0}, "on_each_pair's_order": {"agree": 3, "disagree": 0}, "mean_difference": -0.333, "mean_absolute_difference_as_percent_of_the_mean_size": 0.6, "mean_absolute_difference_in_changes_between_members_as_percent_of_their_mean_size": 1.3}, "LDA against r²SCAN": {"on_each_member's_sign": {"agree": 3, "disagree": 0}, "on_each_pair's_order": {"agree": 3, "disagree": 0}, "mean_difference": -0.167, "mean_absolute_difference_as_percent_of_the_mean_size": 0.8, "mean_absolute_difference_in_changes_between_members_as_percent_of_their_mean_size": 1.8}}}]}